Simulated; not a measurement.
{"material": "amorphous SiO₂/largely crystalline HfO₂ with an oxide layer of 75% Ge and 25% Dy", "family": "dipole layers between amorphous silica and largely crystalline hafnia", "design": {"dopant": "Dy", "codopant": "Ge", "share": 75}, "added_cations_1e14_per_cm2": {"Dy": 1.81, "Ge": 5.44}, "method": "Learned potentials made this structure. NEP89 quenched the two films, and PET-MAD relaxed them, and then, with every mass set to 25 u, melted the middle of the stack at 5000 K, held it at 3200 K for 4.5 ps, cooled it to 1400 K in 9 ps and then to 100 K, and relaxed it. r²SCAN in our DFT code at 500 eV (PAW, Γ point, dipole correction) then relaxed it for up to 12 steps, towards 0.12 eV/Å. Atoms tagged 0 stayed where the potentials put them, and those tagged 2 moved as one body. The undoped stacks' and crystalline oxides' values were calculated beforehand in our DFT code, with the same PAW files. A threshold shift is the vacuum step of a blank, which is the same stack with a layer of HfO₂, less this stack's. The learned potential is poor for open 4f shells, so it melted Y in place of Dy, and only the DFT relaxation tells the two apart. There Dy is trivalent, with its 4f electrons held in the core, so their levels are left out of the gap.", "check_against_measurements": "This method missed its check: for six elements, differences between mean shifts were 0.32 V off, where 0.25 was allowed and predicting no change gives 0.44. That supports a large change's direction, and not its size. The other quantities are unchecked. Measured with Dy alone, in other stacks: about −0.25 V from a 1 nm cap, of which an unknown share reached the interface (Van Elshocht et al., Journal of Vacuum Science and Technology B 27, 209, 2009). No measured shift was compared for Ge.", "limits": "There is no silicon channel, gate metal or fixed charge, and the layer was put at the interface by hand. The potentials have no explicit long-range electrostatics. PET-MAD's energies favour large dipoles more than r²SCAN's do, so it probably exaggerates differences between layers. The slab's free faces can set its gap. The melt's height is fixed by an assumed volume for each oxide, which the added thickness mostly repeats.", "note": "This is one small glass. Its step scatters from glass to glass by 0.6 to 1.2 V, depending on the layer, so only the mean of many is a prediction. A state's shares are as our DFT code divides it among the atoms, and another division would give other shares.", "caution": "Some of these results are doubtful; see the notes after them.", "zero_of_the_shifts": "The blank only adds HfO₂ to HfO₂, which should shift nothing, yet its vacuum step lies 0.26 ± 0.05 V from that of the stack with no layer, for an unknown cause. So the zero of these shifts is unsure by about that much, and those from the blank were mostly more negative than the measured ones. This layer's mean shift is negative from the blank and positive from the stack with no layer, so the calculation doesn't show which way it moves a threshold.", "threshold_shift_of_all_cells_V": {"mean": -0.14, "standard_error": 0.072, "cells": 127, "mean_from_the_stack_with_no_layer": 0.128}, "r2SCAN": {"vacuum_step_hafnia_less_silica_eV": 0.202, "slab_gap_eV": 3.187, "highest_filled_state_shares": {"Si": 0.0, "O": 0.95, "Hf": 0.05, "Ge": 0.0, "Dy": 0.0}, "lowest_empty_state_shares": {"Si": 0.07, "O": 0.57, "Hf": 0.17, "Ge": 0.18, "Dy": 0.0}, "threshold_shift_V": -1.728, "largest_force_left_eV_per_angstrom": 0.046, "dopants": {"Dy": {"effective_coordination_number": 6.24, "oxygen_bond_angstrom": 2.296, "share_of_its_oxygens_on_Si": 0.18, "share_of_its_oxygens_on_Hf": 0.64}, "Ge": {"effective_coordination_number": 3.92, "oxygen_bond_angstrom": 1.748, "share_of_its_oxygens_on_Si": 0.48, "share_of_its_oxygens_on_Hf": 0.48}}, "Si_O_Si_bridges": 40, "oxygens_on_one_Si": 16, "O_O_bonds": 0}, "structure_from_the_learned_potentials": {"cell_angstrom": [10.5, 10.5, 29.0], "elements": "Si Si O O Si O Si O Si Si O O O O O O Si O O Si O O Si O O O O O Si O O O O Si O O Si Si O O Si O Si Si O O Si Si O O O O O O Si O O O O O O O Si O O Si O Si Si O O Si O O O Hf Hf O Hf Hf O Hf Hf O O O O O O Hf O O O O O O O O O Hf Hf O O O Hf Hf O O O Hf O O O O Hf O Hf O O Hf Hf O Hf Hf Hf Hf O O O O O Hf O Hf O O O O O Hf O O O Hf O O O O Ge O Dy O Dy O O O O Ge O O Ge Ge O Ge O Ge O", "tags": "10101111000111100010000110110000000110011110001110101001110001100001000111221222111212212211122122212112111212222121112212112121112222112121112211111111111111111111111", "positions_angstrom": [[9.173, 2.947, 11.816], [3.743, 7.962, 6.238], [9.845, 6.344, 9.986], [6.683, 7.696, 8.133], [9.899, 5.621, 11.442], [1.305, 7.931, 9.53], [3.851, 7.231, 16.22], [2.724, 5.64, 9.356], [7.82, 4.75, 7.291], [2.595, 2.684, 7.568], [5.491, 1.182, 6.404], [0.466, 9.446, 12.861], [5.575, 2.462, 12.168], [5.272, 6.436, 15.939], [6.016, 0.094, 10.861], [7.615, 5.301, 8.81], [2.109, 6.927, 8.548], [10.08, 1.79, 8.404], [6.18, 6.831, 10.576], [6.416, 6.373, 9.018], [4.412, 10.348, 8.367], [3.906, 3.559, 7.887], [4.159, 0.345, 6.83], [3.704, 8.254, 14.904], [6.201, 7.344, 18.236], [9.396, 4.462, 7.128], [9.419, 2.948, 13.388], [4.021, 1.55, 10.351], [6.806, 7.455, 6.521], [1.114, 6.364, 7.416], [6.284, 1.548, 8.901], [2.072, 2.208, 9.004], [2.573, 7.153, 5.386], [4.028, 4.717, 9.008], [5.128, 5.672, 8.355], [10.427, 2.636, 10.814], [10.164, 7.859, 9.559], [6.64, 1.864, 7.336], [7.368, 5.939, 6.266], [9.545, 6.763, 12.568], [6.611, 1.237, 11.899], [0.87, 5.072, 11.768], [6.913, 9.392, 13.667], [9.496, 8.738, 6.593], [3.752, 9.564, 5.938], [1.523, 3.654, 6.894], [1.507, 0.023, 12.229], [0.662, 1.739, 9.709], [4.594, 4.17, 10.413], [0.493, 5.216, 5.198], [3.967, 6.99, 12.127], [6.892, 3.44, 7.058], [8.019, 1.846, 11.422], [9.544, 8.254, 8.155], [1.056, 6.641, 5.824], [8.762, 4.481, 11.427], [9.497, 8.861, 10.645], [6.72, 9.414, 15.291], [3.296, 7.754, 7.803], [2.926, 1.389, 6.677], [8.011, 1.134, 6.938], [1.908, 2.522, 16.141], [4.244, 2.831, 11.317], [10.473, 7.84, 5.641], [5.292, 7.533, 5.906], [9.605, 1.288, 6.91], [10.063, 10.273, 6.528], [5.138, 0.657, 9.597], [0.107, 3.94, 6.19], [7.954, 8.522, 6.051], [10.096, 2.412, 5.802], [5.645, 7.032, 12.088], [2.917, 9.644, 12.406], [0.52, 9.127, 20.135], [1.952, 3.893, 21.985], [8.672, 0.392, 23.367], [4.829, 7.366, 19.692], [4.671, 7.398, 21.791], [3.425, 0.394, 23.376], [6.086, 2.144, 22.266], [3.234, 0.964, 18.28], [1.865, 5.559, 18.378], [1.751, 2.261, 18.201], [9.923, 3.896, 21.78], [0.68, 2.088, 20.039], [9.922, 0.395, 21.784], [4.721, 2.148, 23.743], [3.177, 6.396, 19.511], [4.671, 0.398, 21.788], [0.839, 5.644, 22.266], [3.854, 4.915, 14.12], [5.744, 5.61, 20.149], [8.524, 9.129, 19.924], [9.92, 7.396, 21.781], [1.952, 7.396, 21.986], [5.905, 2.247, 20.043], [9.97, 2.147, 23.741], [7.53, 9.145, 23.79], [7.529, 5.64, 23.795], [7.128, 2.142, 18.326], [6.086, 9.144, 22.268], [8.467, 3.561, 17.744], [6.733, 4.356, 15.307], [2.279, 2.145, 23.802], [9.797, 7.407, 19.677], [7.102, 9.107, 18.517], [0.579, 5.65, 20.128], [2.28, 9.145, 23.801], [3.943, 8.36, 17.429], [3.424, 7.395, 23.378], [7.201, 0.394, 21.975], [4.671, 3.902, 21.791], [1.951, 0.395, 21.988], [1.772, 6.92, 13.456], [0.838, 2.144, 22.27], [0.468, 0.547, 17.952], [3.558, 10.278, 16.82], [7.345, 1.81, 16.11], [9.97, 9.141, 23.741], [8.675, 7.391, 23.367], [9.642, 3.927, 19.565], [7.528, 2.142, 23.79], [9.852, 0.308, 19.734], [9.967, 7.312, 16.405], [0.838, 9.144, 22.269], [2.669, 5.257, 12.529], [7.202, 3.894, 21.976], [5.907, 3.796, 18.018], [10.067, 1.41, 15.469], [8.613, 7.756, 17.734], [7.198, 7.392, 21.983], [3.424, 3.894, 23.377], [9.97, 5.642, 23.738], [8.674, 3.892, 23.366], [9.07, 5.663, 15.926], [8.613, 5.666, 19.412], [4.721, 5.645, 23.752], [5.964, 0.175, 17.635], [2.278, 5.645, 23.797], [4.801, 3.864, 19.673], [3.004, 3.778, 18.81], [8.596, 2.057, 19.754], [4.723, 9.147, 23.747], [6.084, 5.642, 22.274], [1.531, 1.279, 13.279], [2.658, 6.22, 16.597], [8.414, 8.983, 13.403], [4.586, 0.756, 15.422], [9.642, 8.476, 12.341], [6.209, 5.907, 13.082], [7.267, 5.544, 17.476], [8.512, 0.19, 17.869], [8.73, 3.443, 15.331], [2.977, 3.309, 12.132], [0.525, 4.0, 18.087], [0.572, 7.151, 18.016], [6.719, 0.468, 13.328], [9.831, 0.138, 16.658], [5.922, 8.479, 12.776], [1.925, 10.323, 15.696], [5.484, 5.26, 14.576], [2.968, 8.141, 13.305], [9.887, 9.174, 15.77], [1.351, 1.337, 15.014], [1.166, 0.462, 10.689], [6.232, 0.533, 15.857], [5.825, 9.111, 20.078]]}, "structure_after_r2SCAN": {"cell_angstrom": [10.5, 10.5, 29.0], "elements": "Si Si O O Si O Si O Si Si O O O O O O Si O O Si O O Si O O O O O Si O O O O Si O O Si Si O O Si O Si Si O O Si Si O O O O O O Si O O O O O O O Si O O Si O Si Si O O Si O O O Hf Hf O Hf Hf O Hf Hf O O O O O O Hf O O O O O O O O O Hf Hf O O O Hf Hf O O O Hf O O O O Hf O Hf O O Hf Hf O Hf Hf Hf Hf O O O O O Hf O Hf O O O O O Hf O O O Hf O O O O Ge O Dy O Dy O O O O Ge O O Ge Ge O Ge O Ge O", "tags": "10101111000111100010000110110000000110011110001110101001110001100001000111221222111212212211122122212112111212222121112212112121112222112121112211111111111111111111111", "positions_angstrom": [[9.192, 2.838, 11.802], [3.743, 7.962, 6.238], [9.821, 6.267, 9.913], [6.683, 7.696, 8.133], [9.869, 5.492, 11.346], [1.282, 7.889, 9.544], [3.703, 6.865, 16.079], [2.722, 5.639, 9.35], [7.82, 4.75, 7.291], [2.595, 2.684, 7.568], [5.491, 1.182, 6.404], [0.486, 9.222, 12.723], [5.554, 2.404, 12.126], [5.144, 6.137, 15.802], [6.016, 0.038, 10.835], [7.615, 5.301, 8.81], [2.109, 6.927, 8.548], [10.08, 1.79, 8.404], [6.214, 6.814, 10.558], [6.416, 6.373, 9.018], [4.412, 10.348, 8.367], [3.906, 3.559, 7.887], [4.159, 0.345, 6.83], [3.58, 8.0, 14.828], [6.11, 7.094, 17.992], [9.396, 4.462, 7.128], [9.501, 2.896, 13.349], [4.019, 1.507, 10.299], [6.806, 7.455, 6.521], [1.114, 6.364, 7.416], [6.284, 1.548, 8.901], [2.072, 2.208, 9.004], [2.573, 7.153, 5.386], [4.028, 4.717, 9.008], [5.128, 5.672, 8.355], [10.439, 2.468, 10.828], [10.137, 7.793, 9.545], [6.64, 1.864, 7.336], [7.368, 5.939, 6.266], [9.507, 6.602, 12.506], [6.591, 1.166, 11.903], [0.842, 4.925, 11.58], [6.86, 9.29, 13.605], [9.496, 8.738, 6.593], [3.752, 9.564, 5.938], [1.523, 3.654, 6.894], [1.488, -0.176, 12.068], [0.678, 1.656, 9.683], [4.451, 4.178, 10.482], [0.493, 5.216, 5.198], [3.97, 6.892, 11.998], [6.892, 3.44, 7.058], [8.015, 1.743, 11.461], [9.544, 8.254, 8.155], [1.056, 6.641, 5.824], [8.747, 4.336, 11.319], [9.412, 8.754, 10.616], [6.679, 9.222, 15.216], [3.296, 7.754, 7.803], [2.926, 1.389, 6.677], [8.011, 1.134, 6.938], [1.68, 2.252, 15.913], [4.188, 2.737, 11.319], [10.473, 7.84, 5.641], [5.292, 7.533, 5.906], [9.605, 1.288, 6.91], [10.063, 10.273, 6.528], [5.157, 0.628, 9.587], [0.107, 3.94, 6.19], [7.954, 8.522, 6.051], [10.096, 2.412, 5.802], [5.628, 6.967, 12.052], [2.905, 9.47, 12.272], [0.44, 8.839, 19.881], [1.863, 3.608, 21.743], [8.583, 0.107, 23.125], [4.734, 7.068, 19.44], [4.581, 7.113, 21.549], [3.336, 0.109, 23.134], [5.997, 1.859, 22.024], [3.033, 0.518, 17.997], [1.766, 5.146, 18.183], [1.619, 1.887, 17.963], [9.834, 3.611, 21.539], [0.551, 1.787, 19.787], [9.833, 0.11, 21.542], [4.632, 1.862, 23.501], [3.327, 5.681, 19.248], [4.582, 0.113, 21.547], [0.75, 5.359, 22.024], [3.884, 4.732, 13.821], [5.77, 5.384, 19.915], [8.432, 8.833, 19.712], [9.831, 7.11, 21.54], [1.862, 7.111, 21.744], [5.728, 2.049, 19.829], [9.88, 1.862, 23.499], [7.44, 8.86, 23.548], [7.44, 5.355, 23.554], [6.93, 1.896, 18.192], [5.997, 8.859, 22.026], [8.333, 3.28, 17.623], [6.695, 4.11, 15.117], [2.19, 1.859, 23.56], [9.736, 7.121, 19.455], [7.015, 8.821, 18.308], [0.556, 5.341, 19.893], [2.191, 8.86, 23.559], [3.751, 7.944, 17.339], [3.335, 7.109, 23.136], [7.112, 0.109, 21.733], [4.582, 3.617, 21.549], [1.862, 0.109, 21.746], [1.752, 6.716, 13.247], [0.749, 1.859, 22.028], [0.316, 0.203, 17.696], [3.382, 9.849, 16.557], [7.138, 1.62, 15.994], [9.881, 8.855, 23.499], [8.586, 7.106, 23.126], [9.54, 3.584, 19.361], [7.439, 1.857, 23.548], [9.724, -0.006, 19.503], [9.931, 6.954, 16.243], [0.748, 8.858, 22.028], [2.676, 5.11, 12.266], [7.112, 3.609, 21.734], [5.776, 3.584, 17.822], [9.874, 1.017, 15.204], [8.579, 7.446, 17.556], [7.109, 7.107, 21.741], [3.335, 3.609, 23.135], [9.881, 5.356, 23.496], [8.585, 3.606, 23.124], [9.002, 5.323, 15.821], [8.578, 5.367, 19.226], [4.632, 5.36, 23.511], [5.813, -0.084, 17.528], [2.189, 5.36, 23.555], [4.628, 3.726, 19.444], [2.888, 3.332, 18.518], [8.454, 1.711, 19.55], [4.634, 8.862, 23.505], [5.995, 5.357, 22.032], [1.429, 1.088, 13.08], [2.501, 5.843, 16.353], [8.347, 8.919, 13.256], [4.445, 0.41, 15.246], [9.595, 8.315, 12.292], [6.238, 5.863, 13.029], [7.207, 5.275, 17.366], [8.375, -0.16, 17.584], [8.658, 3.161, 15.29], [2.853, 3.105, 12.064], [0.397, 3.662, 17.849], [0.556, 6.825, 17.834], [6.654, 0.377, 13.315], [9.695, -0.255, 16.408], [5.832, 8.424, 12.721], [1.782, 10.023, 15.412], [5.47, 5.045, 14.414], [2.924, 7.965, 13.178], [9.821, 8.778, 15.523], [1.167, 1.056, 14.8], [1.168, 0.289, 10.522], [6.07, 0.309, 15.783], [5.735, 8.798, 19.852]]}, "notes_on_the_results": {"known_limit": "Where our DFT code holds a lanthanide's 4f shell in the core, it uses pslibrary's PAW files with an added f projector. That projector was set by agreement with VASP, so a repeat in VASP isn't wholly independent. "}, "run_times": ["melt and quench of 2 cells with the learned potential PET-MAD, 64 runs (167 atoms): 2,056 to 4,812 s each on 4 vCPUs (AMD EPYC, Intel Xeon).", "r²SCAN relaxation in our DFT code, 127 runs (167 atoms): 103 to 2,742 s each on 16 vCPUs (AMD EPYC, Intel Xeon).", "HSE06 single point in our DFT code, 4 runs (167 atoms): 572 to 2,752 s each on 16 vCPUs (AMD EPYC, Intel Xeon)."]}